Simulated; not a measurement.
{"material": "amorphous Si₇₀Y₂₄Al₆ oxynitride with 50% N", "nominal_atomic_percent": {"Al": 2.42, "N": 29.84, "O": 29.84, "Si": 28.23, "Y": 9.68}, "how_its_cells_were_made": "The learned potential PET-MAD-S 1.6 cooled 6 melts of about 102 atoms (starting temperature 3800 to 4100 K) at 83 to 90 K/ps, with its pressure corrected to DFT's, to 45% of their starting temperature, and then to 300 K in a few ps. VASP, in r²SCAN+rVV10 without spin, then relaxed each glass's atoms and volume at 0 K. Springs kept the hot anions from pairing. So fast a quench leaves more disorder than a real glass has, and the composition may really crystallise or unmix.", "cell": "Number 1 of 6. One cell's values scatter about the glass's.", "atoms_in_the_cell": {"Al": 3, "N": 31, "O": 31, "Si": 29, "Y": 10}, "structure": {"method": "A learned potential's quench, last relaxed in r²SCAN+rVV10 by our DFT code.", "cubic_cell_side_angstrom": 10.902, "positions_angstrom": {"Al": [[5.21, 6.57, 0.71], [1.68, 9.04, 7.5], [7.57, 0.39, 8.96]], "N": [[8.37, 0.32, 7.26], [4.1, 1.04, 7.92], [7.35, 8.95, 2.68], [8.21, 4.91, 7.98], [9.38, 7.41, 1.71], [3.62, 8.95, 7.93], [5.93, 10.05, 0.51], [5.17, 2.33, 3.67], [4.11, 7.99, 1.44], [0.97, 3.86, 0.04], [2.84, 5.72, 1.26], [1.36, 8.04, 1.27], [10.36, 10.14, 1.61], [10.79, 9.95, 8.01], [1.28, 8.02, 6.07], [5.07, 3.87, 7.95], [10.41, 1.18, 3.58], [9.77, 9.53, 5.45], [1.53, 1.13, 10.31], [1.68, 5.41, 5.15], [3.88, 4.69, 4.23], [2.22, 3.79, 8.4], [5.02, 10.36, 2.8], [4.28, 6.95, 5.86], [9.98, 3.47, 5.1], [1.83, 2.43, 4.99], [7.97, 0.62, 1.91], [7.74, 1.28, 4.59], [6.26, 1.82, 6.4], [7.31, 3.95, 5.06], [3.54, 6.28, 8.55]], "O": [[5.96, 7.27, 7.72], [9.39, 7.52, 8.31], [6.73, 9.83, 5.69], [0.13, 5.34, 2.01], [10.88, 7.43, 4.17], [1.15, 7.98, 8.88], [10.21, 8.67, 10.48], [8.68, 0.08, 10.22], [1.13, 9.91, 3.9], [6.65, 9.75, 8.82], [7.7, 8.25, 10.73], [10.86, 5.45, 8.78], [6.69, 6.64, 1.65], [7.14, 7.23, 5.34], [3.7, 1.96, 1.07], [5.44, 4.85, 0.28], [1.96, 3.69, 2.68], [8.57, 3.04, 2.83], [2.13, 10.65, 6.84], [10.03, 1.79, 0.67], [10.1, 6.11, 6.32], [6.69, 1.97, 8.99], [10.77, 2.77, 9.05], [8.72, 4.93, 0.53], [4.24, 10.31, 5.52], [5.28, 7.71, 10.16], [1.85, 0.64, 2.17], [10.68, 1.24, 6.35], [2.96, 7.35, 3.65], [3.26, 10.26, 0.41], [8.85, 5.5, 3.32]], "Si": [[2.29, 3.96, 4.36], [6.66, 10.39, 2.07], [0.45, 0.01, 2.78], [10.68, 8.49, 1.1], [9.48, 5.67, 1.75], [0.84, 4.19, 9.26], [8.71, 1.46, 3.22], [6.4, 2.49, 4.74], [3.77, 10.49, 7.09], [0.14, 2.16, 4.91], [1.49, 4.69, 1.44], [2.6, 0.87, 0.66], [9.25, 0.34, 0.78], [9.57, 5.89, 7.88], [6.34, 8.95, 10.21], [0.38, 8.9, 4.94], [2.65, 7.27, 2.02], [5.36, 2.16, 7.85], [3.63, 4.65, 8.35], [8.73, 4.05, 4.1], [10.54, 8.58, 8.95], [4.47, 9.65, 1.34], [4.31, 7.41, 7.52], [3.23, 6.17, 4.8], [0.56, 6.57, 5.54], [0.35, 2.27, 10.63], [7.22, 0.44, 5.96], [9.94, 10.66, 6.74], [7.73, 7.85, 1.41]], "Y": [[2.9, 7.92, 10.16], [1.75, 1.56, 7.99], [7.19, 4.28, 10.02], [7.61, 8.47, 7.17], [3.58, 0.89, 3.95], [5.32, 8.64, 4.41], [8.64, 2.9, 6.81], [4.4, 3.75, 2.07], [6.13, 5.46, 6.28], [8.72, 7.82, 4.06]]}}, "density": {"method": "The volume that VASP's r²SCAN+rVV10 gave after the learned potential's quench.", "known_error": "It was 4% from the measured density (root mean square) in 45 oxide glasses and dense films.", "g_per_cm3": 3.48}, "thermal_conductivity": {"method": "Calculated by the harmonic theory of Allen and Feldman, in r²SCAN+rVV10 without spin, by our plane-wave PAW DFT code. That relaxed the cell's atoms again at its volume, to 0.003 eV/Å, and found its force constants by perturbation theory, at 500 eV and Γ. They were interpolated to 4×4×4 wavevectors, with the long-ranged forces of the Born charges. A mode's diffusivity sums its couplings to the others by the heat flux, and we gave that sum's delta function a Gaussian's standard deviation of 1.5 meV, which is four spacings of the lower half of the modes. The modes have Bose–Einstein statistics, and the structure is frozen at every temperature. Anharmonicity, the long free paths of sound waves, any electrons' heat and a film's interfaces are left out.", "known_error": "It usually reads low, and it failed its check on films. For about 55 bulk oxide glasses at room temperature, it gave a median 0.8 of the measured value, and 0.65 to 1.1 for eight in ten. About a quarter of those were measured as diffusivities, which we multiplied by our own heat capacities. For 19 oxide and nitride films the median was 0.8 too, but that range was 0.5 to 1.6, and it predicted the changes between one laboratory's films no better than assuming none. In–Zn and In–Ga–Zn oxides read 0.45 to 0.75, and no oxide of Hf or Zr could be checked. Other temperatures are nearly unchecked, and the cold values can be much lower still, as Si₃N₄'s was at 100 K.", "at_300_k_w_per_m_k": 0.927, "along_x_y_and_z_at_300_k_w_per_m_k": [0.938, 0.987, 0.856], "by_temperature_w_per_m_k": {"100 K": 0.401, "150 K": 0.594, "200 K": 0.738, "250 K": 0.846, "300 K": 0.927, "400 K": 1.04, "500 K": 1.1, "600 K": 1.14}}, "dielectric_response": {"method": "Perturbation theory in r²SCAN+rVV10 by our DFT code, on a shifted 2×2×2 mesh, with the ions' part from the harmonic modes at Γ. One soft mode can dominate that part in a cell.", "known_error": "These weren't themselves checked against measurements. In 356 oxide cells both constants were a median 2% above those of a method in VASP, whose static constant erred by about 25% against measured oxides. That one was 1.6 to 1.8 times too high for five of nine films with much La or Zr, and only 0.4 to 0.6 of the four highest measured constants, those of Nb₂O₅, SrTa₂O₆, LaLuO₃ and a bismuth borate.", "electronic_dielectric_constant": 3.61, "static_dielectric_constant": 9.96, "mean_born_charges_e": {"Al": 2.78, "N": -2.37, "O": -2.04, "Si": 3.18, "Y": 3.63}}, "run_times": ["r²SCAN+rVV10 relaxation, perturbation theory with a field and Allen–Feldman sums in our DFT code (104 atoms): 472 s on 16 vCPUs (AMD EPYC)."]}